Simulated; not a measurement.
{"formula": "Zn2SnO4", "space_group": "Cmmm", "property": "point defect", "of": {"defect": "F on O's site", "site": ["O", "4j", 0, 0.2759, 0.5]}, "method": {"name": "r²SCAN supercell at one k-point, searched from several starting structures in PBEsol, corrected for its size, and set against HSE06's band edges", "program": "VASP 6.6.1, with our DFT code for the band edges and the permittivity, and pydefect 0.10.1 for the correction"}, "notes": ["Charges from +1 to −1 were calculated, in a supercell of 63 atoms whose images lie 9.5 Å apart. There, at one mean-value k-point, away from Γ, VASP relaxed twelve defect structures with PBEsol, and then, with r²SCAN, the best at each charge that the defect held. A relaxation stops, often at its first step in the second functional, once it is predicted to gain under 4 meV more in the first or 8 meV in the second, and that gain is counted. One that runs out of steps may have up to 50 meV left. The size correction (after Kumagai and Oba) uses a static permittivity of 9 to 41 by axis. Of two sites it is on the one that is lowest at a charge of +1, by 0.28 eV in PBEsol. Its other charges were started only there, and on another site its levels may differ.", "The remaining notes are on the crystal's structure and ground state.", "The gap of an oxide of Zn, Cd, In or tetravalent Sn in r²SCAN is often half the real one."], "caution": "Some of these results are doubtful; see the notes after them.", "structure": {"cell": {"a": 5.701, "b": 8.912, "c": 3.222}, "sites": [["Zn", "4i", 0, 0.163, 0], ["Sn", "2c", 0.5, 0, 0.5], ["O", "4g", 0.2533, 0, 0], ["O", "4j", 0, 0.2759, 0.5]], "relaxed_in": "r²SCAN", "starting_structure": "a guess, made by putting other elements into another crystal's structure, and relaxing or resizing it with learned potentials"}, "values": {"host_band_gap_eV": 2.48, "stable_charges": [1, 0], "transition_levels": [{"charges": "+1/0", "above_valence_band_eV": 2.47, "below_conduction_band_eV": 0.01, "kind": "shallow donor"}], "formation_energy_with_fermi_level_at_valence_band_top_eV": {"+1": -2.25, "0": 0.22}, "formation_energy_with_fermi_level_in_mid_gap_eV": -1.01, "growth_for_these_energies": {"favours_the_defect": "most", "chemical_potentials_from_elements_at_0_K_eV": {"F": -3.65, "O": -2.8}, "in_equilibrium_with": ["the phases into which the crystal would decompose, in its place", "elemental Sn", "solid SnO₂ from the Materials Project", "solid ZnO from the Materials Project", "solid ZnF₂ from the Materials Project"]}}, "ground_state": {"method": "r²SCAN", "program": "our DFT code", "energy_above_hull_meV_per_atom": 51, "magnetic_order": "none"}, "notes_on_the_results": {"notes": ["Aligned by the mean electrostatic potential, HSE06's valence-band top lies 0.89 eV below r²SCAN's, and its conduction-band bottom 0.27 eV above r²SCAN's, whose gap is 1.33 eV with the supercell's settings. These values leave out spin–orbit coupling, which hardly changes the ground state's gap. Unless it is said below, a deep level stays put while those edges move, so its depth changes by that edge's shift.", "The level (+1/0) is shallow: no deeper state of its electron was found by a search that began in PBEsol, and a hydrogen-like model with a calculated band mass of 0.21 free-electron masses binds it by roughly 0.012 eV.", "At a charge of +1, it has 2 Zn at 2.04 Å and 1 Sn at 2.15 Å, where O had 2 Zn at 1.90 Å and 1 Sn at 2.00 Å.", "These energies put the crystal 51 meV per atom above its competing phases of other formulas, so it is taken as level with them, which narrows the chemical potentials' range or fixes them.", "At a charge of −1 the extra electrons spread widely from each of the search's usual starting structures that settled in PBEsol, whose conduction band lies too low. So four distorted starting structures were relaxed again at a k-point where that band lies 1.27 eV higher. The lowest structure that kept those electrons localised was relaxed in r²SCAN at the usual k-point, and kept them there too.", "These numbers aren't settled, and are only for information. With the Fermi level at the valence-band top, the formation energy came out at 4.23 eV at a charge of −1.", "F₂ and O₂ are taken as no richer than at 1000 K and 1 bar, and all else is at 0 K. With the Fermi level less than 2.25 eV above the valence-band top its energy is below zero, so it would form until it had pushed the Fermi level back. No growth is in equilibrium with so unstable a crystal. Its own atoms' chemical potentials are on average 0.05 eV higher than those that are used, and one element's may be many times that, which would shift the formation energies, but not the levels.", "Only the nearest neighbours are listed, so longer bonds may be left out. HSE06 often makes so wide a gap too narrow, by a few tenths of an eV or, in the widest, by over 2 eV, so levels may lie further from one edge or both than is given, and one just inside the true gap may be missed. The edges' error also passes into the formation energies of charged states, and of those with a shallow or localised carrier.", "The remaining notes are on the crystal's structure and ground state.", "Another structure of this formula, one from the Materials Project in space group Imma, lies 32 meV per atom below the crystal."], "on_the_method": {"known_error": "Twenty donors' levels were 0.15 eV from measured ones on average, but the seven deeper than 0.1 eV were 0.4 off and the worst 1.4; formation energies were 0.5 eV off for Schottky and Frenkel pairs, nearly all in halides, and a like calculation of neutral oxygen vacancies was 0.8 eV off."}}, "run_times": {"this_property": ["Our DFT code, r²SCAN single point (7 atoms, 120 k-points): 4 s on 4 vCPUs (AMD EPYC).", "Our DFT code, HSE06 single point with band energies (7 atoms, 225 k-points, bands at 3 k-points): 39 s on 16 vCPUs (AMD EPYC).", "Our DFT code, r²SCAN single point with band energies (7 atoms, 250 k-points, bands at 4 k-points): 6 s on 4 vCPUs (AMD EPYC).", "Our DFT code, r²SCAN DFPT Γ-point phonons, permittivity and Born charges with their ground state (7 atoms, 288 k-points, further k-points of its own for the field's response): 37 s on 16 vCPUs (AMD EPYC).", "pydefect, finite-size charge corrections, 13 runs: 2 to 3 s each on 4 vCPUs (AMD EPYC), summing to 30 s.", "Its runs, timed or not, include those on the perfect crystal, and any on an element, but not those behind its hull of competing phases."]}}